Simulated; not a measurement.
{"formula": "Ca2Cu4SnSb3", "space_group": "P-4m2", "property": "optical response and colour of a metal", "method": {"name": "r²SCAN", "program": "dft", "known_error": "In our tests on 21 metals, its reflectance near 633 nm missed the measured one by 4 percentage points in the median, but by 19 to 28 in copper, TiN and AuAl₂, and in an earlier test by 38 in VN."}, "notes": ["The spectrum is that of independent particles, without local fields or spin–orbit coupling. The free electrons' damping isn't calculated, but taken as 0.1 eV. The transitions between bands are smeared by 0.1 eV, and their lifetimes, which would smooth peaks and dips, are left out.", "A reflectance is a flat surface's at normal incidence, and the colour is that of its mirror reflection in daylight. They and ε are means over polarisations. The film is free-standing and has that mean ε, and the sunlight is AM1.5G. The sphere is far smaller than the wavelength, and a value for a range is a mean over photon energy. The dip is the lowest clear local minimum from 390 to 750 nm, and its place is only rough.", "r²SCAN puts the filled d bands of Cu too high, so any transitions from them begin too low, in a true metal by some tenths of an eV.", "The lowest plasmon is taken as the first energy at which ε₁ rises through zero with an ε₂ under 2, or under 5 if that zero is sharp. The strongest peak of energy loss can lie far higher. Over 8 eV ε₁ often grazes zero, so the plasmon can be many eV wide, and another zero could have counted. Its energy hasn't been tested against measurement."], "structure": {"cell": {"a": 4.385, "c": 11.049}, "sites": [["Ca", "2g", 0, 0.5, 0.2333], ["Cu", "1a", 0, 0, 0], ["Cu", "1b", 0.5, 0.5, 0], ["Cu", "2g", 0, 0.5, 0.6394], ["Sn", "1c", 0.5, 0.5, 0.5], ["Sb", "1d", 0, 0, 0.5], ["Sb", "2g", 0, 0.5, 0.8671]], "relaxed_in": "r²SCAN", "starting_structure": "a guess, made by putting other elements into a known structure and scaling its cell"}, "values": {"unscreened_plasma_energy_of_free_electrons_eV": 4.02, "least_unscreened_plasma_energy_over_polarisations_eV": 1.86, "polarisation_of_plasmon_and_onset": "across c", "lowest_plasmon_eV": 13.81, "interband_onset_eV": null, "reflectance_percent": {"450 nm": 48, "550 nm": 41, "633 nm": 38, "650 nm": 38}, "permittivity_at_633_nm": {"ε1": 10, "ε2": 10}, "dip_in_reflectance": {"wavelength_nm": 650, "reflectance_percent": 38}, "interband_ε2": {"0.5 eV": 51, "0.75 eV": 23, "1 eV": 15, "1.25 eV": 9.3, "1.5 eV": 8.3, "2 eV": 11, "3 eV": 20, "5 eV": 6.4}, "colour_CIELAB": {"L*": 70, "a*": 0, "b*": -8, "C*": 8}, "sunlight_absorbed_by_an_opaque_piece_percent": 48, "daylight_through_a_10_nm_film_percent": 29, "width_of_hyperbolic_range_eV": 0.3, "absorption_of_a_small_sphere_in_water_um2_per_um3": {"400 to 700 nm": 12, "700 to 1350 nm": 8.1}, "mean_interband_ε2_from_800_to_2500_nm": 18}, "ground_state": {"method": "r²SCAN", "program": "dft", "energy_above_hull_meV_per_atom": 47, "magnetic_order": "none"}, "notes_on_the_results": {"notes": ["The free electrons' plasma energy is 4.02 eV (4.7 across c and 1.9 along c). The plasmon is given for light polarised across c, where the crystal conducts best. That polarisation's ε₁ first rises through zero at 1.82 eV, but with an ε₂ of 7.3 that is too damped to count as a plasmon. The lowest zero that is sharp, or has little loss, is the plasmon at 13.81 eV.", "Up to 8 eV, the mean ε₂ of the transitions between bands has a local peak of 20 at 2.9 eV. For light polarised across c, the ε₂ of the transitions between bands is already over 1 at 0.3 eV, the lowest energy that is looked at, so no onset is given. A clear window, in which it stays under 1 just above the plasmon, is looked for only where the plasmon lies under 5 eV.", "At 633 nm, by axis, ε is 3.0 + 7.7i across c and 25 + 15i along c. Depending on the polarisation, it reflects 32% across c and 49% along c, a contrast of 17 points.", "Between 0.5 and 5 eV, a small sphere of it in water absorbs with its most prominent peak at 1.74 eV, where its cross-section for each volume is 16 μm² per μm³ and ε is −1.8 + 7.6i for the polarisation that absorbs most. By 5 eV that cross-section has risen further, to 80. The sphere's plasmon needs ε₁ near −3.5 and a small ε₂.", "From 1.04 eV to 1.34 eV the crystal is hyperbolic: ε₁ is negative for one polarisation and positive for another, and in both larger in size than ε₂. The loss matters least at 1.20 eV, where ε is −18 + 14i across c and 10 + 6.6i along c. Its lower end is set by the positive ε₁, and just beyond it ε is 8.2 + 8.3i along c. Its upper end is set by the negative ε₁, and just beyond it ε is −10 + 10i across c."]}, "run_times": {"this_property": ["r²SCAN single point with independent-particle optics (10 atoms, 294 k-points, 147-point k-mesh for the optics, 149 bands, k·p interpolation between the k-points): 1.8 min on 4 vCPUs (Intel Xeon)."]}}